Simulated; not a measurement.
{"formula": "GdOF", "space_group": "R-3m", "property": "refractive index and optical absorption", "method": {"name": "r²SCAN by independent particles, moved to HSE06's gap, without excitons, local fields, phonons or spin–orbit coupling", "program": "dft", "known_error": "We have no test on magnets, and in our tests on 54 other crystals with direct gaps over 1.2 eV, it missed the refractive index measured below the gap by 3% on average."}, "notes": ["In a magnet one shift for all transitions is crude, and those within an ion's own shell, which colour many such crystals, are missing. r²SCAN misplaces the f levels of Gd, so the transitions from or to them are unreliable.", "The onsets share the error of HSE06's gap. In our tests on 19 crystals other than halides to which it gave over 6 eV, HSE06 missed the measured gap, mostly an edge of absorption, by 0.65 eV on average, and was usually too narrow.", "Coordinates of k are in the reciprocal axes of the conventional cell.", "The remaining notes are on the crystal's structure and ground state.", "The gap in r²SCAN is typically 20 to 30% too narrow, by our tests.", "r²SCAN can choose the wrong magnetic order, or give one to a crystal that really has none."], "values": {"refractive_index_at_long_wavelengths": 1.82, "electronic_permittivity": 3.3, "refractive_index_at_589_nm": 1.84, "refractive_index_at_589_nm_by_polarisation": {"across c": 1.85, "along c": 1.82}, "birefringence_at_long_wavelengths": 0.023, "birefringence_at_589_nm": 0.025, "abbe_number": 57, "onset_of_direct_absorption_at_1_per_μm_eV": 6.39, "onset_above_band_gap_eV": 0.01, "onset_of_direct_absorption_at_10_per_μm_eV": 6.7, "direct_absorption_at_589_nm_per_μm": 0, "efficiency_of_an_ideal_solar_cell_0.5_μm_thick_by_direct_absorption_percent": 0.0}, "measured": ["Measured on GdOF (phase not stated): refractive index 1.8 (at 589 nm)."], "structure": {"cell": {"a": 3.861, "c": 19.27}, "sites": [["Gd", "6c", 0, 0, 0.2415], ["O", "6c", 0, 0, 0.1218], ["F", "6c", 0, 0, 0.3699]], "relaxed_in": "r²SCAN", "starting_structure": "a calculated one from the Materials Project"}, "ground_state": {"method": "r²SCAN", "program": "dft", "energy_above_hull_meV_per_atom": 0, "magnetic_order": "antiferromagnetic"}, "notes_on_the_results": {"notes": ["Every transition is moved up by 1.50 eV, which makes the least direct gap 6.38 eV, as in HSE06. That is also its band gap.", "The transition across r²SCAN's least direct gap, at a point near k = (0.34, 0.33, 0.5), is weak: its Kane energy 2|p|²/m is 0.08 eV, as a mean over polarisations (0.00 across c and 0.22 along c). No transition at that point up to 3.0 eV higher has a mean Kane energy of 1 eV.", "Some polarisation reaches 1 per μm at 6.38 eV, and at 6.61 eV all of them do, a spread of 0.23 eV. By axis, it is first reached at 6.61 eV across c and 6.38 eV along c.", "Up to 13 eV, the mean ε₂, smoothed, has 7 peaks, of which the lowest in energy and the most prominent are 1.5 at 7.0 eV, 2.0 at 7.6 eV, 4.1 at 9.7 eV and 5.0 at 11.1 eV."]}, "run_times": {"this_property": ["HSE06 single point with band energies (6 atoms, 64 k-points, bands at 3 k-points, spin-polarised): 16 s on 16 vCPUs (AMD EPYC).", "r²SCAN single point with independent-particle optics, 2 runs (6 atoms, 500 k-points, spin-polarised): 49 s (1 k-point for the optics, 37 empty bands) and 7.3 min (43 empty bands) on 4 vCPUs (AMD EPYC).", "Together these used 37 vCPU-minutes."]}}